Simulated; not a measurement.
{"subject": "Diffusion of O as an interstitial along the coincidence interface of NiAl(110) with Si-terminated 3C-SiC(111)", "series": ["Interstitials diffusing along the coincidence interface of NiAl(110) with Si-terminated 3C-SiC(111), in which the moving element changes", "Diffusion of O as an interstitial along interfaces of NiAl (CsCl type), in which the liner or cap changes"], "method": "Plane-wave PAW r²SCAN, at a cutoff of 540 eV, with no spin–orbit coupling, zero-point energy, tunnelling or entropy. The periodic cell has 232 sites and one defect, 8.1 Å from its images. Its size is fixed, as are the atoms at its second interface, 12.2 Å away through the NiAl and 10.3 Å on the other side. The perfect crystal's cell has 128 sites, and meshes that are about as dense. A learned potential proposed the defect's forms and the hops between them, some of several atoms at once, from 4.5 Å into the NiAl, where heights are negative, to 1.0 Å beyond the interface. The guest wasn't tried on the sites of the SiC or inside that, where it may lie lower. An optimiser of ours then relaxed on r²SCAN's forces the forms that might be lowest, and the forms and saddles of the lowest routes, aiming at 0.03 eV/Å, on 3 k-points and with a Gaussian smearing of 0.25 eV. Those runs had no spin. Hops in which atoms pass from site to site in a ring round the cell, or that take an antisite about half its width from the rest of the defect, were left out. Each relaxed hop was traced from end to end, in steps that move no atom by more than about 1 Å, so a short one may have no points but its ends and its top. No frequencies were calculated. Each energy is a single point on 22 k-points, with a search for lower electronic states, extrapolated from a smearing of 0.15 eV. There the program solves a few k-points and interpolates to the rest, and the search's trials take a coarser mesh. The other methods are such single points on r²SCAN's deciding structures, on 22 k-points, scaled to their own volume of NiAl: PBEsol (510 eV, lengths × 0.9993) and RPBE (510 eV, lengths × 1.0186). Lengths, charges and moments are r²SCAN's. A route is a chain of hops that carries O on without end, at least partly along the named direction, and its migration barrier is its highest point over that defect's lowest form. Each migration barrier counts from the lowest state in its own cell, so where the interface binds the mover it can have a higher one than the crystal and still carry more.", "known_errors": "In random cases without a gap, a second search, twice as hard and on another potential, changed the easiest direction's value by 0.03 eV on average (2% of the mean value), and by over 0.1 eV in 4 of 32, and the other direction's by 0.02 eV on average (1% of the mean value), and by over 0.1 eV in 3 of 32. In tests, mostly of metals' grain boundaries, a new search in a cell of about twice the area changed the easiest direction's value by 0.15 eV on average (8% of the mean value), and by over 0.1 eV in 7 of 12, and the other direction's by 0.13 eV on average (6% of the mean value), and by over 0.1 eV in 3 of 11. One ordered boundary or interface at 0 K isn't a real one, which is more disordered and has many routes.", "lab_check": "This sort missed its lab check, of activation energies along wires' interfaces. Differences between liners or caps were off by 0.39 eV, or 128% of their measured size. Real liners and caps are often amorphous, and ours are crystals.", "clean_interface": {"method": "r²SCAN", "surface_cells_of_wire_and_partner": [10, 14], "angle_between_their_shortest_lattice_vectors_deg": 10.9, "wire_strain_percent": 0, "partner_principal_strains_percent": [1.4, -0.6], "wire_thickness_A": 12.2, "partner_thickness_A": 10.4, "wire_atoms_in_a_full_layer": 20, "wire_atoms_added_at_the_interface": 0, "wires_outer_layers": [{"atoms": 20, "spacing_from_the_partners_first_layer_A": 2.3}], "pairs_across_the_interface": {"Al-C": {"shortest_A": 3.08}, "Al-Si": {"shortest_A": 2.46, "within_2.78_A": {"pairs_per_nm2": 5.2, "mean_A": 2.58}}, "Ni-C": {"shortest_A": 2.21, "within_2.4_A": {"pairs_per_nm2": 0.9, "mean_A": 2.21}}, "Ni-Si": {"shortest_A": 2.33, "within_2.82_A": {"pairs_per_nm2": 11.2, "mean_A": 2.45}}}, "work_of_separation_J_m2": 3.04, "work_of_adhesion_against_a_perfect_face_J_m2": 3.04, "work_of_parting_one_layer_within_the_wire_J_m2": 3.46, "found_by": "learned potentials' searches over translations and the number of the wire's formula units, with the lowest forms relaxed in r²SCAN. The orientation and termination were chosen, and the interface was kept sharp."}, "in_the_perfect_crystal": [{"defect": "O as an interstitial", "searched": {"PET-MAD": {"starts": 19, "forms": 1, "paths": 5}, "r²SCAN": {"forms": 2, "paths": 1, "further_tops_looked_at": 1}}, "forms": [{"form": "A", "O": {"neighbours_A": {"Al": [1.77, 1.77], "Ni": [1.92, 1.92]}, "next_atom_beyond_those_A": 2.62, "Voronoi_volume_A3": 8.4, "Bader_charge_e": -1.6}, "over_the_lowest_form_eV": {"r²SCAN": 0.0}}, {"form": "B", "O": {"neighbours_A": {"Al": [1.73, 1.73], "Ni": [2.14, 2.14, 2.23, 2.23]}, "next_atom_beyond_those_A": 3.18, "Voronoi_volume_A3": 8.2, "Bader_charge_e": -1.6}, "over_the_lowest_form_eV": {"r²SCAN": 0.06}}], "main_hops": [{"hop": 1, "between_forms": ["B", "B"], "atoms_that_move_A": [["O", 2.03]], "O_at_the_top": {"neighbours_A": {"Al": [1.73, 1.73], "Ni": [2.14, 2.14, 2.23, 2.23]}, "next_atom_beyond_those_A": 3.18, "Voronoi_volume_A3": 8.2, "Bader_charge_e": -1.6}, "top": "Its higher end, as no barrier was found between the two.", "top_over_its_two_ends_eV": {"r²SCAN": [0.0, 0.0]}, "top_over_the_lowest_form_eV": {"r²SCAN": 0.06}}], "lowest_route_in_any_direction": {"hops_in_a_repeat": 2, "repeat_A": 2.86, "highest_hop": 1, "migration_barrier_eV": {"r²SCAN": 0.06, "PBEsol": 0.15, "RPBE": 0.09}}}], "at_the_interface": [{"defect": "O as an interstitial", "searched": {"PET-MAD": {"starts": 224, "forms": 64, "paths": 831}, "r²SCAN": {"forms": 22, "paths": 22, "further_tops_looked_at": 28}}, "forms": [{"form": "A", "O": {"height_A": -0.29, "neighbours_A": {"Si": [1.68], "Al": [1.85, 1.86], "Ni": [2.08]}, "next_atom_beyond_those_A": 2.7, "Voronoi_volume_A3": 9.6, "Bader_charge_e": -1.75}, "over_the_lowest_form_eV": {"r²SCAN": 0.0}}, {"form": "B", "O": {"height_A": -0.29, "neighbours_A": {"Si": [1.69], "Al": [1.83, 1.88]}, "next_atom_beyond_those_A": 2.2, "Voronoi_volume_A3": 9.7, "Bader_charge_e": -1.76}, "atoms_between_sites": ["Ni", "Ni", "O"], "host_atoms_well_off_their_sites": 2, "over_the_lowest_form_eV": {"r²SCAN": 0.2}}, {"form": "C", "O": {"height_A": -0.26, "neighbours_A": {"Si": [1.66], "Al": [1.74], "Ni": [2.01, 2.14]}, "next_atom_beyond_those_A": 2.63, "Voronoi_volume_A3": 9.9, "Bader_charge_e": -1.63}, "over_the_lowest_form_eV": {"r²SCAN": 0.55}}, {"form": "D", "O": {"height_A": -0.3, "neighbours_A": {"Si": [1.67], "Al": [1.79], "Ni": [2.04, 2.09]}, "next_atom_beyond_those_A": 2.75, "Voronoi_volume_A3": 10.2, "Bader_charge_e": -1.64}, "over_the_lowest_form_eV": {"r²SCAN": 0.81}}, {"form": "E", "O": {"height_A": -0.23, "neighbours_A": {"Si": [1.69], "Al": [1.74, 2.11], "Ni": [2.08]}, "next_atom_beyond_those_A": 2.57, "Voronoi_volume_A3": 9.9, "Bader_charge_e": -1.73}, "over_the_lowest_form_eV": {"r²SCAN": 0.9}}, {"form": "F", "O": {"height_A": -0.31, "neighbours_A": {"Si": [1.68], "Al": [1.84], "Ni": [1.98, 2.08]}, "next_atom_beyond_those_A": 2.64, "Voronoi_volume_A3": 9.7, "Bader_charge_e": -1.62}, "atoms_between_sites": ["Ni", "Ni", "O"], "host_atoms_well_off_their_sites": 2, "over_the_lowest_form_eV": {"r²SCAN": 1.14}}, {"form": "G", "O": {"height_A": -0.28, "neighbours_A": {"Si": [1.7], "Al": [1.85], "Ni": [1.91, 2.17]}, "next_atom_beyond_those_A": 2.58, "Voronoi_volume_A3": 9.9, "Bader_charge_e": -1.6}, "over_the_lowest_form_eV": {"r²SCAN": 1.69}}, {"form": "H", "O": {"height_A": -1.41, "neighbours_A": {"Al": [1.86, 1.86, 2.0], "Ni": [2.12, 2.24]}, "next_atom_beyond_those_A": 2.94, "Voronoi_volume_A3": 10.0, "Bader_charge_e": -1.7}, "atoms_between_sites": ["Ni", "O"], "host_atoms_well_off_their_sites": 1, "over_the_lowest_form_eV": {"r²SCAN": 1.86}}, {"form": "I", "O": {"height_A": -1.41, "neighbours_A": {"Al": [1.85, 1.87, 1.99], "Ni": [2.14, 2.16]}, "next_atom_beyond_those_A": 2.91, "Voronoi_volume_A3": 9.8, "Bader_charge_e": -1.7}, "atoms_between_sites": ["Ni", "O"], "host_atoms_well_off_their_sites": 1, "over_the_lowest_form_eV": {"r²SCAN": 2.15}}], "main_hops": [{"hop": 1, "between_forms": ["B", "G"], "atoms_that_move_A": [["O", 2.33], ["Ni", 1.01], ["Ni", 0.93]], "O_at_the_top": {"height_A": -0.2, "neighbours_A": {"Al": [1.79], "Ni": [1.94, 2.17], "Si": [1.98, 2.15]}, "next_atom_beyond_those_A": 2.46, "Voronoi_volume_A3": 9.2, "Bader_charge_e": -1.54}, "top_over_its_two_ends_eV": {"r²SCAN": [2.2, 0.72]}, "top_over_the_lowest_form_eV": {"r²SCAN": 2.4}}, {"hop": 2, "between_forms": ["B", "F"], "atoms_that_move_A": [["O", 2.57]], "O_at_the_top": {"height_A": -0.03, "neighbours_A": {"Al": [1.77], "Si": [1.86, 1.94], "Ni": [2.07]}, "next_atom_beyond_those_A": 2.38, "Voronoi_volume_A3": 9.2, "Bader_charge_e": -1.69}, "top_over_its_two_ends_eV": {"r²SCAN": [2.31, 1.37]}, "top_over_the_lowest_form_eV": {"r²SCAN": 2.51}}, {"hop": 3, "between_forms": ["H", "I"], "atoms_that_move_A": [["O", 2.94], ["Ni", 1.17], ["Ni", 1.16]], "O_at_the_top": {"height_A": -1.88, "neighbours_A": {"Al": [1.84, 1.85], "Ni": [2.01, 2.06]}, "next_atom_beyond_those_A": 2.39, "Voronoi_volume_A3": 9.2, "Bader_charge_e": -1.66}, "top_over_its_two_ends_eV": {"r²SCAN": [0.65, 0.37]}, "top_over_the_lowest_form_eV": {"r²SCAN": 2.51}}, {"hop": 4, "between_forms": ["D", "I"], "atoms_that_move_A": [["O", 1.51], ["Ni", 1.17]], "O_at_the_top": {"height_A": -1.04, "neighbours_A": {"Al": [1.79, 2.06], "Ni": [2.04, 2.1]}, "next_atom_beyond_those_A": 2.5, "Voronoi_volume_A3": 10.2, "Bader_charge_e": -1.6}, "top_over_its_two_ends_eV": {"r²SCAN": [1.72, 0.39]}, "top_over_the_lowest_form_eV": {"r²SCAN": 2.53}}, {"hop": 5, "between_forms": ["C", "D"], "atoms_that_move_A": [["O", 3.54]], "O_at_the_top": {"height_A": -0.36, "neighbours_A": {"Al": [1.8, 1.86], "Ni": [1.98], "Si": [2.17, 2.24]}, "next_atom_beyond_those_A": 2.52, "Voronoi_volume_A3": 9.1, "Bader_charge_e": -1.68}, "top_over_its_two_ends_eV": {"r²SCAN": [2.01, 1.75]}, "top_over_the_lowest_form_eV": {"r²SCAN": 2.56}}, {"hop": 6, "between_forms": ["C", "E"], "atoms_that_move_A": [["O", 2.31]], "O_at_the_top": {"height_A": -0.18, "neighbours_A": {"Al": [1.83, 2.13], "Ni": [1.9], "Si": [2.06, 2.2]}, "next_atom_beyond_those_A": 2.48, "Voronoi_volume_A3": 9.3, "Bader_charge_e": -1.6}, "top_over_its_two_ends_eV": {"r²SCAN": [2.18, 1.84]}, "top_over_the_lowest_form_eV": {"r²SCAN": 2.73}}], "lowest_route_along_[001]": {"hops_in_a_repeat": 8, "repeat_A": {"[001]": 14.32, "[1-10]": 0.0}, "highest_hop": 6, "migration_barrier_eV": {"r²SCAN": 2.73, "PBEsol": 2.29, "RPBE": 2.44}}, "lowest_route_along_[1-10]": {"hops_in_a_repeat": 8, "repeat_A": {"[001]": 0.0, "[1-10]": 8.1}, "highest_hop": 4, "migration_barrier_eV": {"r²SCAN": 2.53, "PBEsol": 2.12, "RPBE": 2.22}}}], "result": {"in the perfect crystal": {"migration_barrier_eV": {"r²SCAN": 0.06, "PBEsol": 0.15, "RPBE": 0.09}}, "along [001]": {"migration_barrier_eV": {"r²SCAN": 2.73, "PBEsol": 2.29, "RPBE": 2.44}}, "along [1-10]": {"migration_barrier_eV": {"r²SCAN": 2.53, "PBEsol": 2.12, "RPBE": 2.22}}, "segregation_energy_eV_negative_if_bound": {"r²SCAN": -3.4, "PBEsol": -3.0, "RPBE": -2.96}, "easiest_top_over_the_lowest_state_in_the_perfect_crystal_eV": {"r²SCAN": -0.86, "PBEsol": -0.89, "RPBE": -0.75}, "easiest_direction_less_the_perfect_crystal_eV": {"r²SCAN": 2.47, "PBEsol": 1.96, "RPBE": 2.13}, "agreement": "The methods agree on the sign. In r²SCAN, PBEsol and RPBE the migration barrier is higher along the interface. They span 0.51 eV, or 21% of the largest.", "with_the_segregation_energy_counted": {"about": "That difference plus the segregation energy is the change in the activation energy of the flux that this defect carries, while it's dilute and in equilibrium with the perfect crystal. A strongly bound one soon fills its sites, and then gains less. Another defect may carry more.", "easiest_direction_less_the_perfect_crystal_eV": {"r²SCAN": -0.92, "PBEsol": -1.04, "RPBE": -0.84}, "agreement": "The methods agree on the sign. In r²SCAN, PBEsol and RPBE that flux has a lower activation energy along the interface. They span 0.20 eV, or 19% of the largest."}, "log10_rates": {"about": "The common logarithm of (kT/h) exp(−E/kT), per second, with that migration barrier as E. The prefactor is assumed, and entropies and correlation are left out, so it may be off by a few powers of ten. It's for a defect that is already there.", "at_100_C": {"easiest direction": {"r²SCAN": -21.3, "PBEsol": -15.7, "RPBE": -17.1, "spread": 5.6}, "perfect crystal": {"r²SCAN": 12.1, "PBEsol": 10.9, "RPBE": 11.7, "spread": 1.2}}, "at_400_C": {"easiest direction": {"r²SCAN": -5.8, "PBEsol": -2.7, "RPBE": -3.5, "spread": 3.1}, "perfect crystal": {"r²SCAN": 12.7, "PBEsol": 12.0, "RPBE": 12.5, "spread": 0.7}}}}, "structures": {"of": "O as an interstitial, at the interface, relaxed in r²SCAN", "cell_A": [[0.0, 8.0993, 0.0], [-14.3177, 0.0, 0.0], [-0.8607, 0.5559, 22.5271]], "interface_at_z_A": 11.26, "symbols": "Ni Al Ni Al Ni Al Ni Al Ni Al Ni Al Ni Al Ni Al Ni Al Ni Al Si Si Si Si Si Si Si Si Si Si Si Si Si Si C C C C C C C C C C C C C C Ni Al Ni Al Ni Al Ni Al Ni Al Ni Al Ni Al Ni Al Ni Al Ni Al Ni Al Ni Al Ni Al Ni Al Ni Al Ni Al Ni Al Ni Al Ni Al Ni Al Ni Al Ni Al Ni Al Ni Al Ni Al Ni Al Ni Al Ni Al Ni Al Ni Al Ni Al Ni Al Ni Al Ni Al Ni Al Ni Al Ni Al Ni Al Ni Al Ni Al Ni Al Ni Al Ni Al Ni Al Ni Al Ni Al Ni Al Ni Al Ni Al Ni Al Si Si Si Si Si Si Si Si Si Si Si Si Si Si C C C C C C C C C C C C C C Si Si Si Si Si Si Si Si Si Si Si Si Si Si C C C C C C C C C C C C C C Si Si Si Si Si Si Si Si Si Si Si Si Si Si C C C C C C C C C C C C C C O", "lowest_form_A": [[3.3, -7.8, 0.06], [3.6, -5.19, 22.38], [3.07, -3.89, 0.06], [4.56, -1.76, 0.01], [5.9, -7.74, 0.18], [6.37, -5.08, 22.5], [5.03, -3.13, 22.41], [7.32, -1.6, 0.0], [8.5, -7.68, 0.1], [9.15, -5.04, 22.47], [8.68, -3.48, 0.05], [9.3, -0.97, 22.52], [10.6, -7.08, 22.41], [12.08, -5.1, 22.45], [11.54, -3.57, 0.05], [12.23, -1.12, 22.46], [-0.55, -7.27, 22.4], [0.71, -5.25, 22.44], [0.19, -3.8, 0.05], [0.87, -1.23, 22.45], [12.34, -2.33, 19.96], [1.07, -2.9, 19.98], [4.13, -3.46, 20.0], [7.25, -4.01, 20.0], [10.3, -4.6, 19.94], [13.34, -5.19, 19.94], [2.07, -5.78, 19.99], [5.16, -6.37, 20.08], [8.26, -6.94, 20.05], [11.32, -7.52, 19.98], [0.05, 0.02, 19.97], [3.09, -0.55, 20.0], [6.19, -1.16, 19.96], [9.28, -1.75, 19.97], [-0.62, -3.47, 20.56], [2.45, -4.05, 20.63], [5.53, -4.59, 20.65], [8.61, -5.18, 20.53], [11.64, -5.78, 20.58], [0.36, -6.33, 20.63], [3.43, -6.91, 20.68], [6.54, -7.54, 20.73], [9.64, 0.0, 20.66], [12.68, -0.56, 20.57], [1.4, -1.14, 20.51], [4.49, -1.73, 20.64], [7.57, -2.28, 20.61], [10.65, -2.88, 20.56], [3.05, -5.79, 1.97], [4.48, -3.73, 1.98], [3.08, -1.72, 1.93], [4.48, -7.77, 2.09], [5.85, -5.73, 1.97], [7.27, -3.67, 1.99], [5.9, -1.66, 2.02], [7.28, -7.72, 2.1], [8.67, -5.66, 1.94], [10.14, -3.65, 1.99], [8.72, -1.61, 2.02], [10.14, -7.69, 1.94], [11.54, -5.68, 1.88], [13.04, -3.69, 1.96], [11.62, -1.65, 1.93], [13.04, -7.74, 1.84], [0.14, -5.75, 1.92], [1.61, -3.74, 1.98], [0.21, -1.69, 1.86], [1.63, -7.79, 1.9], [3.02, -3.74, 3.99], [4.44, -1.7, 4.04], [3.0, -7.75, 4.0], [4.46, -5.74, 4.03], [5.88, -3.71, 4.0], [7.3, -1.69, 4.05], [5.88, -7.76, 4.1], [7.31, -5.73, 4.04], [8.73, -3.69, 3.99], [10.19, -1.68, 3.99], [8.75, -7.78, 4.01], [10.16, -5.73, 3.99], [11.61, -3.7, 3.98], [13.07, -1.68, 3.94], [11.61, -7.78, 3.89], [13.01, -5.74, 3.94], [0.16, -3.73, 3.98], [1.6, -1.69, 3.97], [0.15, -7.75, 3.86], [1.58, -5.75, 3.97], [3.0, -1.69, 6.06], [4.42, -7.78, 6.04], [3.0, -5.76, 6.02], [4.45, -3.73, 6.04], [5.87, -1.69, 6.08], [7.34, -7.78, 6.06], [5.89, -5.78, 6.08], [7.31, -3.75, 6.04], [8.75, -1.71, 6.03], [10.2, -7.78, 5.97], [8.76, -5.78, 6.08], [10.16, -3.75, 5.99], [11.63, -1.73, 5.99], [13.04, -7.78, 5.91], [11.6, -5.74, 6.04], [13.05, -3.73, 5.97], [0.16, -1.71, 6.01], [1.55, -7.78, 5.97], [0.13, -5.74, 5.98], [1.59, -3.72, 6.01], [2.98, -7.74, 8.01], [4.43, -5.76, 8.07], [3.0, -3.76, 8.05], [4.43, -1.71, 8.1], [5.89, -7.79, 8.02], [7.35, -5.79, 8.13], [5.88, -3.76, 8.09], [7.34, -1.74, 8.06], [8.83, -7.84, 8.02], [10.22, -5.81, 8.13], [8.77, -3.78, 8.06], [10.21, -1.75, 8.01], [11.64, -7.89, 7.93], [13.0, -5.76, 8.03], [11.6, -3.72, 7.94], [13.08, -1.73, 8.04], [0.11, -7.73, 7.94], [1.52, -5.75, 8.01], [0.12, -3.74, 8.02], [1.57, -1.71, 8.07], [2.86, -5.79, 10.04], [4.44, -3.73, 10.05], [3.03, -1.6, 10.18], [4.45, -7.8, 10.04], [5.78, -5.86, 10.09], [7.32, -3.74, 10.06], [5.95, -1.64, 10.07], [7.36, -7.83, 10.04], [8.79, -5.9, 10.22], [10.2, -3.79, 10.01], [8.86, -1.75, 10.02], [10.23, -7.86, 10.03], [11.56, -5.84, 10.87], [12.93, -3.81, 10.0], [11.68, -1.82, 10.03], [12.92, -7.76, 9.95], [0.01, -5.66, 10.04], [1.61, -3.78, 10.03], [0.21, -1.99, 10.14], [1.59, -7.8, 9.96], [3.11, -0.65, 12.41], [6.15, -1.21, 12.38], [9.18, -1.76, 12.33], [12.26, -2.3, 12.33], [1.01, -2.86, 12.41], [4.11, -3.46, 12.48], [7.16, -4.06, 12.49], [10.22, -4.65, 12.49], [13.37, -5.22, 12.39], [2.13, -5.8, 12.33], [5.18, -6.36, 12.37], [8.23, -6.93, 12.42], [11.29, -7.54, 12.49], [0.05, -0.03, 12.65], [4.47, -1.74, 13.12], [7.52, -2.32, 13.09], [10.57, -2.89, 13.03], [13.64, -3.47, 13.03], [2.39, -4.05, 13.05], [5.47, -4.64, 13.11], [8.54, -5.21, 13.12], [11.64, -5.78, 13.06], [0.41, -6.37, 13.06], [3.47, -6.97, 13.02], [6.52, -7.54, 13.04], [9.58, -0.02, 13.04], [12.65, -0.59, 13.09], [1.41, -1.17, 13.13], [1.42, -1.18, 15.0], [4.48, -1.74, 14.99], [7.53, -2.32, 14.96], [10.59, -2.9, 14.93], [13.66, -3.48, 14.93], [2.42, -4.06, 14.95], [5.48, -4.64, 14.99], [8.55, -5.22, 15.0], [11.63, -5.79, 14.97], [0.39, -6.36, 14.96], [3.46, -6.95, 14.93], [6.52, -7.53, 14.94], [9.58, -0.01, 14.95], [12.64, -0.6, 14.98], [2.78, -2.32, 15.6], [5.84, -2.89, 15.6], [8.9, -3.47, 15.58], [11.96, -4.04, 15.55], [0.72, -4.62, 15.57], [3.78, -5.22, 15.59], [6.85, -5.8, 15.61], [9.93, -6.37, 15.58], [13.0, -6.94, 15.56], [1.76, -7.52, 15.58], [4.82, 0.01, 15.59], [7.88, -0.57, 15.58], [10.94, -1.16, 15.57], [-0.3, -1.74, 15.58], [-0.29, -1.74, 17.47], [2.78, -2.32, 17.49], [5.85, -2.9, 17.48], [8.91, -3.47, 17.47], [11.97, -4.04, 17.44], [0.72, -4.62, 17.46], [3.79, -5.21, 17.5], [6.86, -5.79, 17.51], [9.93, -6.37, 17.48], [12.99, -6.94, 17.45], [1.75, -7.52, 17.47], [4.82, 0.02, 17.48], [7.89, -0.57, 17.47], [10.95, -1.16, 17.46], [1.08, -2.89, 18.08], [4.15, -3.47, 18.11], [7.21, -4.04, 18.1], [10.28, -4.62, 18.05], [13.34, -5.2, 18.06], [2.08, -5.78, 18.1], [5.16, -6.36, 18.16], [8.23, -6.95, 18.13], [11.3, -7.51, 18.08], [0.04, 0.02, 18.07], [3.13, -0.56, 18.1], [6.19, -1.14, 18.09], [9.26, -1.72, 18.08], [12.32, -2.3, 18.06], [0.08, -8.19, 10.97]], "top_of_the_easiest_route_A": [[3.3, -7.8, 0.06], [3.6, -5.19, 22.38], [3.07, -3.89, 0.06], [4.56, -1.76, 0.01], [5.9, -7.74, 0.18], [6.37, -5.08, 22.5], [5.03, -3.13, 22.41], [7.32, -1.6, 0.0], [8.5, -7.68, 0.1], [9.15, -5.04, 22.47], [8.68, -3.48, 0.05], [9.3, -0.97, 22.52], [10.6, -7.08, 22.41], [12.08, -5.1, 22.45], [11.54, -3.57, 0.05], [12.23, -1.12, 22.46], [-0.55, -7.27, 22.4], [0.71, -5.25, 22.44], [0.19, -3.8, 0.05], [0.87, -1.23, 22.45], [12.34, -2.33, 19.96], [1.07, -2.9, 19.98], [4.13, -3.46, 20.0], [7.25, -4.01, 20.0], [10.3, -4.6, 19.94], [13.34, -5.19, 19.94], [2.07, -5.78, 19.99], [5.16, -6.37, 20.08], [8.26, -6.94, 20.05], [11.32, -7.52, 19.98], [0.05, 0.02, 19.97], [3.09, -0.55, 20.0], [6.19, -1.16, 19.96], [9.28, -1.75, 19.97], [-0.62, -3.47, 20.56], [2.45, -4.05, 20.63], [5.53, -4.59, 20.65], [8.61, -5.18, 20.53], [11.64, -5.78, 20.58], [0.36, -6.33, 20.63], [3.43, -6.91, 20.68], [6.54, -7.54, 20.73], [9.64, 0.0, 20.66], [12.68, -0.56, 20.57], [1.4, -1.14, 20.51], [4.49, -1.73, 20.64], [7.57, -2.28, 20.61], [10.65, -2.88, 20.56], [3.06, -5.8, 1.97], [4.5, -3.75, 1.98], [3.08, -1.74, 1.92], [4.49, -7.8, 2.08], [5.87, -5.75, 1.98], [7.29, -3.69, 1.99], [5.92, -1.68, 2.02], [7.3, -7.74, 2.11], [8.69, -5.68, 1.94], [10.15, -3.67, 1.99], [8.74, -1.63, 2.02], [10.15, -7.71, 1.95], [11.55, -5.7, 1.89], [13.04, -3.71, 1.95], [11.62, -1.66, 1.94], [13.04, -7.75, 1.84], [0.14, -5.76, 1.93], [1.62, -3.76, 1.98], [0.21, -1.71, 1.85], [1.63, -7.8, 1.9], [3.04, -3.79, 3.97], [4.46, -1.75, 4.02], [3.02, -7.79, 3.98], [4.47, -5.78, 4.03], [5.9, -3.76, 4.0], [7.32, -1.74, 4.05], [5.9, -7.81, 4.09], [7.34, -5.77, 4.05], [8.76, -3.74, 3.99], [10.2, -1.72, 4.0], [8.78, -7.82, 4.04], [10.19, -5.78, 4.01], [11.62, -3.74, 3.97], [13.08, -1.72, 3.94], [11.63, -7.82, 3.91], [13.02, -5.79, 3.97], [0.16, -3.76, 3.97], [1.62, -1.73, 3.95], [0.16, -7.79, 3.88], [1.58, -5.79, 3.98], [3.03, -1.77, 6.04], [4.44, -7.85, 6.02], [3.02, -5.82, 6.01], [4.47, -3.8, 6.02], [5.89, -1.75, 6.06], [7.36, -7.85, 6.06], [5.92, -5.85, 6.06], [7.33, -3.81, 6.04], [8.78, -1.77, 6.04], [10.25, -7.84, 6.02], [8.8, -5.85, 6.1], [10.18, -3.81, 6.0], [11.65, -1.79, 6.0], [13.07, -7.84, 5.94], [11.65, -5.82, 6.12], [13.06, -3.8, 5.96], [0.2, -1.79, 5.98], [1.58, -7.84, 5.96], [0.14, -5.8, 6.05], [1.62, -3.8, 5.96], [3.0, -7.83, 7.98], [4.45, -5.85, 8.04], [3.01, -3.86, 8.02], [4.44, -1.81, 8.09], [5.89, -7.87, 8.0], [7.35, -5.87, 8.11], [5.9, -3.84, 8.07], [7.34, -1.81, 8.06], [8.83, -7.91, 8.03], [10.24, -5.88, 8.19], [8.78, -3.83, 8.05], [10.24, -1.8, 8.02], [11.75, -7.94, 8.04], [13.08, -5.86, 8.2], [11.64, -3.8, 7.95], [13.13, -1.83, 7.98], [0.17, -7.91, 7.95], [1.56, -5.88, 8.06], [0.2, -3.83, 7.92], [1.64, -1.82, 8.06], [2.97, -5.9, 10.02], [4.46, -3.86, 10.02], [3.1, -1.78, 10.26], [4.47, -7.92, 10.01], [5.79, -5.95, 10.07], [7.33, -3.82, 10.05], [5.93, -1.74, 10.09], [7.33, -7.94, 10.04], [8.67, -6.01, 10.21], [10.18, -3.81, 9.99], [8.86, -1.8, 10.02], [10.26, -7.95, 10.04], [11.09, -5.88, 10.88], [13.07, -3.78, 9.9], [11.75, -1.89, 10.02], [13.19, -8.04, 10.02], [0.48, -6.27, 11.0], [1.63, -3.96, 10.0], [0.33, -2.04, 10.12], [1.67, -8.0, 9.97], [3.1, -0.63, 12.41], [6.14, -1.19, 12.39], [9.15, -1.74, 12.34], [12.21, -2.29, 12.3], [1.01, -2.84, 12.35], [4.09, -3.41, 12.46], [7.15, -4.04, 12.49], [10.16, -4.63, 12.5], [13.32, -5.21, 12.69], [2.17, -5.75, 12.38], [5.17, -6.34, 12.35], [8.21, -6.91, 12.41], [11.22, -7.55, 12.48], [0.02, -0.01, 12.45], [4.46, -1.71, 13.13], [7.5, -2.3, 13.1], [10.55, -2.87, 13.04], [13.61, -3.44, 13.0], [2.38, -4.01, 13.06], [5.44, -4.61, 13.09], [8.51, -5.2, 13.14], [11.61, -5.78, 13.05], [0.39, -6.34, 13.08], [3.46, -6.96, 13.03], [6.51, -7.52, 13.04], [9.54, -0.01, 13.07], [12.62, -0.58, 13.04], [1.38, -1.14, 13.08], [1.39, -1.15, 14.96], [4.46, -1.72, 14.99], [7.52, -2.3, 14.97], [10.57, -2.88, 14.94], [13.64, -3.45, 14.94], [2.4, -4.03, 14.95], [5.46, -4.62, 14.98], [8.52, -5.2, 15.01], [11.59, -5.79, 14.98], [0.38, -6.35, 14.98], [3.45, -6.94, 14.94], [6.5, -7.52, 14.94], [9.55, -0.01, 14.95], [12.63, -0.58, 14.94], [2.76, -2.3, 15.59], [5.82, -2.88, 15.6], [8.89, -3.45, 15.59], [11.95, -4.04, 15.55], [0.7, -4.61, 15.56], [3.77, -5.2, 15.59], [6.83, -5.78, 15.61], [9.9, -6.36, 15.58], [12.98, -6.93, 15.55], [1.74, -7.51, 15.58], [4.81, 0.02, 15.6], [7.86, -0.56, 15.59], [10.94, -1.14, 15.56], [-0.31, -1.72, 15.56], [-0.3, -1.73, 17.46], [2.76, -2.31, 17.48], [5.84, -2.89, 17.48], [8.9, -3.46, 17.47], [11.96, -4.03, 17.44], [0.71, -4.61, 17.46], [3.78, -5.2, 17.49], [6.85, -5.78, 17.51], [9.91, -6.36, 17.48], [12.98, -6.93, 17.45], [1.74, -7.51, 17.47], [4.81, 0.02, 17.49], [7.88, -0.56, 17.48], [10.95, -1.15, 17.46], [1.07, -2.88, 18.08], [4.14, -3.46, 18.11], [7.2, -4.03, 18.1], [10.28, -4.61, 18.05], [13.33, -5.19, 18.05], [2.08, -5.77, 18.1], [5.15, -6.35, 18.16], [8.22, -6.94, 18.13], [11.29, -7.51, 18.08], [0.04, 0.03, 18.07], [3.12, -0.56, 18.1], [6.18, -1.14, 18.1], [9.25, -1.71, 18.08], [12.32, -2.3, 18.06], [13.06, -5.54, 10.23]]}, "run_times": ["search for forms and paths on the learned potential PET-MAD (233 atoms): 15,785 s on 16 vCPUs (AMD EPYC).", "r²SCAN relaxations of forms, paths and saddles in the DFT code, 67 runs (233 atoms): 155 to 6,873 s each on 16 vCPUs (AMD EPYC, AMD EPYC 9755, Intel Xeon, Intel Xeon 6975P-C, Intel Xeon Platinum 8259CL, Intel Xeon Platinum 8375C, Intel Xeon Platinum 8488C).", "search for forms and paths on the learned potential PET-MAD, 18 runs (129 to 233 atoms): 3 to 7,057 s each on 8 vCPUs (AMD EPYC, Intel Xeon).", "r²SCAN single point, with a search for lower electronic states, in the DFT code, 16 runs (232 to 233 atoms): 52 to 81 s each on one H100.", "PBEsol stresses of the perfect crystal, for its lattice, in the DFT code (2 atoms): 5 s on 16 vCPUs (AMD EPYC).", "PBEsol single point, with a search for lower electronic states, in the DFT code, 5 runs (232 to 233 atoms): 24 to 34 s each on one H100.", "RPBE stresses of the perfect crystal, for its lattice, in the DFT code (2 atoms): 7 s on 16 vCPUs (AMD EPYC).", "RPBE single point, with a search for lower electronic states, in the DFT code, 5 runs (232 to 233 atoms): 27 to 39 s each on one H100.", "r²SCAN relaxations of forms, paths and saddles in the DFT code, 3 runs (129 atoms): 312 to 337 s each on 8 vCPUs (AMD EPYC, Intel Xeon).", "r²SCAN single point, with a search for lower electronic states, in the DFT code, 2 runs (129 atoms): 263 to 410 s each on 16 vCPUs (AMD EPYC).", "PBEsol single point, with a search for lower electronic states, in the DFT code, 2 runs (129 atoms): 84 to 278 s each on 16 vCPUs (AMD EPYC, Intel Xeon).", "RPBE single point, with a search for lower electronic states, in the DFT code, 2 runs (129 atoms): 108 to 128 s each on 16 vCPUs (AMD EPYC, AMD EPYC 9R45).", "r²SCAN single point, with a search for lower electronic states, in the DFT code (128 atoms): 32 s on one H200.", "PBEsol single point, with a search for lower electronic states, in the DFT code (128 atoms): 19 s on one H200.", "RPBE single point, with a search for lower electronic states, in the DFT code (128 atoms): 20 s on one H200."]}